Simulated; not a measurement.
{"formula": "RbAs2Cl8", "space_group": "C2/m", "property": "refractive index and optical absorption", "method": {"name": "r²SCAN+rVV10 by independent particles, moved to HSE06's gap, without excitons, local fields, phonons or spin–orbit coupling", "program": "dft", "known_error": "We have no test on magnets, and in our tests on 54 other crystals with direct gaps over 1.2 eV, it missed the refractive index measured below the gap by 3% on average."}, "notes": ["In a magnet one shift for all transitions is crude, and those within an ion's own shell, which colour many such crystals, are missing. Local fields, which are strong in a molecule or a molecular ion, would lower the index most along its bonds, and can halve the birefringence.", "The onsets share the error of HSE06's gap. We have no test on such magnets, and in our tests on 44 magnetic insulators of 3d metals HSE06 missed the measured gap by 0.7 eV on average.", "The remaining notes are on the crystal's structure and ground state.", "r²SCAN+rVV10 can choose the wrong magnetic order, or give one to a crystal that really has none."], "caution": "The crystal's structure or ground state is in some doubt; see the notes after the results.", "structure": {"cell": {"a": 12.417, "b": 6.564, "c": 8.222, "beta": 100.71}, "sites": [["Rb", "2a", 0, 0, 0], ["As", "4i", 0.2437, 0, 0.6584], ["Cl", "4i", 0.1198, 0, 0.4089], ["Cl", "4i", 0.4205, 0, 0.8624], ["Cl", "8j", 0.1676, 0.2489, 0.7727]], "relaxed_in": "r²SCAN+rVV10", "starting_structure": "a calculated one from the Alexandria database"}, "values": {"refractive_index_at_long_wavelengths": 2.26, "electronic_permittivity": 5.55, "refractive_index_at_589_nm": 1.24, "refractive_index_at_589_nm_by_polarisation": {"at 47° from a": 0.04, "at 36° from c": 1.8, "along b": 1.88}, "birefringence_at_long_wavelengths": 1.44, "birefringence_at_589_nm": 1.846, "abbe_number": null, "onset_of_direct_absorption_at_1_per_μm_eV": 1.15, "onset_above_band_gap_eV": 0.04, "onset_of_direct_absorption_at_10_per_μm_eV": 1.65, "direct_absorption_at_589_nm_per_μm": null, "efficiency_of_an_ideal_solar_cell_0.5_μm_thick_by_direct_absorption_percent": 21.8}, "ground_state": {"method": "r²SCAN+rVV10", "program": "dft", "energy_above_hull_meV_per_atom": 104, "magnetic_order": "antiferromagnetic", "kind_of_order_is_decided_in_this_method": false}, "notes_on_the_results": {"notes": ["Every transition is moved up by 0.54 eV, which makes the least direct gap 1.15 eV, as in HSE06. The band gap in HSE06 is 1.11 eV, and without phonons nothing is absorbed between the two.", "The transition across r²SCAN+rVV10's least direct gap is weak: its Kane energy 2|p|²/m is 0.09 eV, as a mean over polarisations. The first transition at that point whose mean Kane energy is 1 eV or more lies 0.68 eV higher.", "Up to 8 eV, the mean ε₂, smoothed by 0.1 eV, has 7 peaks, of which the lowest in energy and the most prominent are 0.86 at 1.2 eV, 18 at 1.8 eV, 5.1 at 4.8 eV and 3.4 at 6.1 eV.", "Light of 589 nm lies above the direct gap, so the index there is the real part of a complex one, which we haven't tested and which can change fast with the wavelength. The mean index doesn't rise from 656 nm to 486, where it is 1.59 and 1.48, so it has no Abbe number.", "The mean indices, the absorption, its onsets and the efficiency are from n and k averaged over the three principal polarisations, whose permittivities are the eigenvalues of the complex tensor. The electronic permittivity is the mean of those eigenvalues in the static limit, and so needn't be the mean index squared. At 589 nm the three polarisations have indices of 0.04, 1.80 and 1.88, and coefficients 4πk/λ of 68, 0.19 and 0.34 per μm. Where the polarisations differ much, a real film or powder can be far from their mean, depending on its grains' size and orientation. For the first polarisation, ε₁ is negative, and a flat face would reflect 99% of the light, so the coefficient says how fast light dies away inside the crystal, and not how much of a beam is absorbed. No mean absorption is given at that wavelength, since at least one polarisation both absorbs and has a negative ε₁, with a reflectance of over 90%, so its coefficient is no fair measure of its absorption. Strong transitions at lower photon energies push at least one polarisation's ε₁ near or below zero there. Local fields and those transitions' lifetimes would move and weaken that resonance, so the values at this wavelength are only rough.", "Sunlight (AM1.5G) offers 44.0 mA/cm² above the band gap of 1.11 eV, of which a film 500 nm thick on a mirror, with no reflection at its front, absorbs 29.2. With only the radiative loss of a perfect absorber with that gap, a film's efficiency would be 21.8%.", "Part of the solar current comes from photon energies at which a polarisation has a negative ε₁, and a flat face would reflect over 90% of its light. Leaving those k out would lower the efficiency from 21.8 to 16.1%.", "The remaining notes are on the crystal's structure and ground state.", "The magnetic order is undecided, since the lowest states are too close to rank with confidence.", "The gap depends on the order: in r²SCAN+rVV10 and on the same k-points, another state, with a net moment of 1.0 μB per formula unit, has a gap that is 0.09 eV narrower.", "Where a spin is spread over several atoms, as here, the gap in r²SCAN+rVV10 was typically about half of HSE06's in our tests."]}, "run_times": {"this_property": ["HSE06 single point with band energies (22 atoms, 12 k-points, bands at 8 k-points, spin-polarised): 83 s on 32 vCPUs (Intel Xeon).", "r²SCAN+rVV10 single point with independent-particle optics (22 atoms, 60 k-points, 30-point k-mesh for the optics, 210 bands, k·p interpolation between the k-points, spin-polarised): 94 s on 16 vCPUs (Intel Xeon).", "r²SCAN+rVV10 single point with independent-particle optics (22 atoms, 60 k-points, 1 k-point for the optics, 35 empty bands, spin-polarised): 63 s on 16 vCPUs (Intel Xeon).", "Together these used 86 vCPU-minutes."]}}